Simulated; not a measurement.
{"formula": "SrSiO3", "space_group": "C2/c", "property": "point defect", "of": {"defect": "Al on Si's site", "site": ["Si", "8f", 0.1239, 0.4579, 0.2463]}, "method": {"name": "HSE06 supercell at one k-point, with the atoms held where r²SCAN left them after a search in PBEsol, and corrected for its size", "program": "VASP 6.6.1, with our DFT code for the band gap and the permittivities, and pydefect 0.10.1 for the correction", "known_error": "Only two deep acceptors' levels were checked, which were 0.06 and 0.13 eV deeper than measured; it binds localised holes less deeply than our study in r²SCAN, by up to 2 eV in the widest gaps."}, "notes": ["Only the nearest neighbours are listed, so longer bonds may be left out.", "The remaining notes are on the crystal's structure and ground state.", "The gap in r²SCAN is typically 20 to 30% too narrow, by our tests."], "caution": "Some of these results are doubtful; see the notes after them.", "values": {"host_band_gap_eV": 6.42, "stable_charges": [0, -1], "further_charges_may_be_stable": true, "transition_levels": [{"charges": "0/-1", "above_valence_band_eV": 1.24, "below_conduction_band_eV": 5.18}]}, "structure": {"cell": {"a": 12.346, "b": 7.152, "c": 10.892, "beta": 111.61}, "sites": [["Sr", "4c", 0.25, 0.25, 0], ["Sr", "8f", 0.0869, 0.2404, 0.4991], ["Si", "4e", 0, 0.8316, 0.25], ["Si", "8f", 0.1239, 0.4579, 0.2463], ["O", "4e", 0, 0.3686, 0.25], ["O", "8f", 0.0472, 0.0654, 0.8892], ["O", "8f", 0.1067, 0.3105, 0.7482], ["O", "8f", 0.127, 0.4079, 0.105], ["O", "8f", 0.2224, 0.4059, 0.3846]], "relaxed_in": "r²SCAN", "starting_structure": "a measured one from the Crystallography Open Database"}, "ground_state": {"method": "r²SCAN", "program": "our DFT code", "energy_above_hull_meV_per_atom": 0, "magnetic_order": "none"}, "notes_on_the_results": {"notes": ["Charges from +3 to −1 were calculated, in a supercell of 90 atoms whose images lie 10.9 Å apart. There, at one mean-value k-point, away from Γ, VASP relaxed 17 defect structures with PBEsol, and then, with r²SCAN, the best at each charge that the defect held. A relaxation stops, often at its first step in the second functional, once it is predicted to gain under 4 meV more in the first or 8 meV in the second, and that gain is counted. One that runs out of steps may have up to 50 meV left. The size correction (after Kumagai and Oba) uses a static permittivity of 6.4 to 7.6 by axis. Of two sites it is on the one that is lowest at a charge of −1, by 0.04 eV in PBEsol. Its other charges were started only there, and on another site its levels may differ.", "VASP then ran HSE06 on two of the defect's structures and on the perfect cell, with the atoms held. Those are the states that were stable in r²SCAN or might become so, and the hybrid hasn't tested any other charge. The valence-band top is the perfect cell's highest level, moved by r²SCAN's step from its k-point to the true top, and the gap of 6.4 eV is HSE06's by our DFT code.", "As the Fermi level rises through the gap, the defect's charge goes from 0 to −1. (0/−1) lies 1.24 eV above the valence-band top and 5.18 eV below the conduction-band bottom. No positive state was found to be stable in the gap (but no starting structure put a second hole into the first one's distortion).", "Counting from the valence-band top, the study from r²SCAN's energies, in the same gap, has (0/−1) at 2.15 eV. That study's energy at a charge of 0 isn't plain r²SCAN's, whose self-interaction tends to spread a carrier. The trapped hole's energy is taken from its orbital, as calculated in the same structure without that carrier.", "At a charge of −1, it has 4 O at 1.72 to 1.79 Å, where Si had 4 O at 1.59 to 1.67 Å. At a charge of 0, with one unpaired electron and 86% of the atoms' spin on one O, it has 4 O at 1.69 to 1.77 Å, where Si had 4 O at 1.59 to 1.67 Å.", "With self-interaction taken out, the study in r²SCAN traps a hole 2.15 eV from the valence-band top, at a charge of 0. Methods can differ by half an eV or more on such a carrier, even on one structure.", "HSE06 often makes so wide a gap too narrow, by a few tenths of an eV or, in the widest, by over 2 eV, so levels may lie further from one edge or both than is given, and one just inside the true gap may be missed."]}, "run_times": {"this_property": ["Our DFT code, r²SCAN single point (30 atoms, 24 k-points): 13 s on 4 vCPUs (AMD EPYC).", "Our DFT code, HSE06 single point with band energies (30 atoms, 15 k-points, bands at 1 k-point): 87 s on 16 vCPUs (AMD EPYC).", "Our DFT code, r²SCAN single point with band energies (30 atoms, 48 k-points, bands at 4 k-points): 8 s on 16 vCPUs (AMD EPYC).", "Our DFT code, r²SCAN DFPT Γ-point phonons, permittivity and Born charges with their ground state (30 atoms, 24 k-points, further k-points of its own for the field's response): 66 s on 16 vCPUs (AMD EPYC).", "pydefect, finite-size charge corrections, 26 runs: 2 to 3 s each on 4 vCPUs, summing to 57 s.", "Its runs, timed or not, include those on the perfect crystal, and the semilocal search for the defect's structures."]}}